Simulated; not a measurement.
{"formula": "HfPd3", "space_group": "P6_3/mmc", "property": "a structure, formation energy and energy above competing phases from up to four learned potentials", "method": {"name": "a look by learned potentials, starting from the crystal as relaxed in r²SCAN", "program": "UPET 0.3.1; MACE 0.3.16; ASE 3.30", "run_in": "the learned potential PET-MAD", "as_run": ["Learned potentials relaxed the crystal again, with its symmetry kept, so the structure and all values here come from their relaxations and not from DFT's. They give no moments and no gap. This is PET-MAD's structure."], "in_general": "Up to four learned potentials, and not DFT, relax the crystal, its elements and its likeliest competing phases: PET-MAD 1.6 and PET-OMATPES, which learned r²SCAN, and PET-OMat and MACE-MPA-0, which learned PBE. The first that suits it gives the values. None has dispersion or tells magnetic orders apart. For nine in ten dense, nonmagnetic crystals, volume was within 1% of r²SCAN's, and energy above competing phases within 25 meV per atom. ASE relaxes each structure, and our own scripts compare their energies. A gas is taken as a solid, with a fixed correction to r²SCAN's gas in the potentials that learned that functional."}, "notes": ["potential | learned from | space group | volume (Å³ per atom) | formation energy (eV per atom) | height above the lowest mixture (meV per atom) | height above the formula's lowest other listed structure (meV per atom)", "Fixed settings of the potentials' relaxations of a crystal and its competing phases, unless a run says otherwise: BFGS moves the atoms and the cell together, in steps of up to 0.15 Å, until the forces are under 0.003 eV/Å or ten energies in a row lie within 0.04 meV per atom. It stops after 300 steps, or fewer in a cell of over 20 atoms, and has then settled only if its energy moved by under 2 meV per atom in the last fifth of those steps."], "structure": {"cell": {"a": 5.62, "c": 9.228}, "sites": [["Hf", "2a", 0, 0, 0], ["Hf", "2c", "1/3", "2/3", 0.25], ["Pd", "6g", 0.5, 0, 0], ["Pd", "6h", 0.8309, 0.6618, 0.25]], "relaxed_in": "r²SCAN", "starting_structure": "a measured one from the Crystallography Open Database"}, "values": {"volume_in_a_learned_potential_at_its_own_relaxed_structure_in_Å³_per_atom": 15.74, "formation_energy_in_a_learned_potential_at_its_own_relaxed_structures_in_eV_per_atom": -0.873, "energy_above_competing_phases_in_a_learned_potential_at_its_own_relaxed_structures_in_meV_per_atom": -104}, "notes_on_the_results": {"notes": ["Learned potentials relaxed the crystal again, with its symmetry kept, so the structure and all values here come from their relaxations and not from DFT's. They give no moments and no gap. This is PET-MAD's structure.", "Relaxed HfPd₃: space group P6_3/mmc, 16 atoms in the primitive cell, 15.74 Å³ per atom, 13.13 g/cm³", "{\"group\": \"P6_3/mmc\", \"cell\": {\"a\": 5.621, \"c\": 9.203}, \"sites\": [[\"Hf\", \"2a\", 0, 0, 0], [\"Hf\", \"2c\", \"1/3\", \"2/3\", 0.25], [\"Pd\", \"6g\", 0.5, 0, 0], [\"Pd\", \"6h\", 0.8315, 0.663, 0.25]]}", "Neighbours: Hf1 has 12 Pd (6 at 2.81 and 6 at 2.83 Å) [cuboctahedron]. Hf2 has 12 Pd (6 at 2.81 and 6 at 2.82 Å) [anticuboctahedron]. Pd1 has 8 Pd at 2.81 Å and 4 Hf (2 at 2.81 and 2 at 2.82 Å) [cuboctahedron]. Pd2 has 8 Pd (2 at 2.78, 4 at 2.81 and 2 at 2.84 Å) and 4 Hf (2 at 2.81 and 2 at 2.83 Å) [anticuboctahedron]. The shortest Hf–Hf distance is 3.98 Å.", "PET-MAD | r²SCAN | P6_3/mmc | 15.74 | −0.873 | −104 | 1", "PET-OMATPES | r²SCAN | P6_3/mmc | 15.76 | −0.893 | −112 | −1", "PET-OMat | PBE | P6_3/mmc | 16.11 | −0.869 | −105 | 2", "MACE-MPA-0 | PBE | P6_3/mmc | 16.18 | −0.873 | −110 | −1", "Each potential's energies are on its own scale. It relaxed the elements too, and the listed phases that were likeliest to compete: 6 compounds of other formulas and 3 other structures of this formula. In PET-MAD the energy above these competing phases is −104 meV per atom, which is the height above the mixture. The crystal lies within 5 meV per atom of the lowest other listed structure in that potential, which counts as a tie.", "In each potential, the lowest mixture is 50% Hf₃Pd₇ (from Alexandria, space group C2/m) and 50% HfPd₄ (structure by analogy, space group P4/mmm), by atoms. In PET-MAD and PET-OMATPES, the formula's lowest other listed structure is HfPd₃ (space group P6_3/mmc). In PET-OMat and MACE-MPA-0, it is HfPd₃ (from the Materials Project, space group Pm-3m).", "Relaxing the crystal took 6 steps in PET-MAD, 6 steps in PET-OMATPES (from PET-MAD's result), 6 steps in PET-OMat and 7 steps in MACE-MPA-0."]}, "run_times": {"this_calculation": ["The learned potentials MACE-MPA-0, PET-MAD, PET-OMat and PET-OMATPES, relaxation in each, 14 runs: from 24 s (1 atom) to 58 s (20 atoms) on 4 vCPUs (AMD EPYC), summing to 9.2 min."]}}